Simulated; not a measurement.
{"formula": "CsTiSnBr6", "space_group": "C2", "property": "effective masses", "method": {"name": "r²SCAN+U+rVV10 without spin–orbit coupling or phonons, as the bare bands' conductivity masses, averaged over each edge's carriers at 300 K", "program": "The DFT code and BoltzTraP2 26.3.1"}, "notes": ["A carrier's mass is the harmonic mean over directions.", "The distance to the next band is the least at one k-point, among the states within 0.1 eV of the edge.", "A density-of-states mass is that of one band with both spins which would hold as many carriers.", "The moments are held in their order, which a real crystal may have lost at 300 K. Another order, even of nearly the same energy, can halve or double a heavy mass.", "Values are capped at 50 mₑ. A heavier mass is only rough, and the interpolation's noise can make it far too light.", "These masses can depend strongly on the U, and with the same U two codes differed by a quarter in one of our tests. Real carriers in such a crystal may hop as small polarons, which are left out.", "Coordinates of k are in the reciprocal axes of the conventional cell.", "The remaining notes are on the crystal's structure and ground state.", "In our tests on five chlorides and bromides, the gap in r²SCAN with a U was up to 1.5 eV too narrow.", "r²SCAN+U+rVV10 can choose the wrong magnetic order, or give one to a crystal that really has none.", "A U can give moments to a compound with one d electron that really has none, as it does the metal SrVO₃, and VO₂, whose ions really pair.", "With a U, an order of the d orbitals can distort a crystal far more than it really does."], "caution": "Some of these results are doubtful; see the notes after them.", "values": {"electron_mass_mₑ": 11, "electron_masses_by_direction_mₑ": {"at 2° from a": 4.5, "at 2° from the normal to the ab plane": 18, "along b": "over 50"}, "electron_density_of_states_mass_mₑ": 7.5, "effective_density_of_conduction_states_at_300_K_per_cm3": 5.1e+20, "conduction_bottom_at": "near k = (0.51, 0, −0.09)", "distance_to_the_next_conduction_band_of_its_spin_eV": 0.04, "distance_to_the_conduction_bottom_of_the_other_spin_eV": 0.68, "hole_mass_mₑ": 5.6, "hole_masses_by_direction_mₑ": {"normal to the bc plane": 3.4, "along b": 4.6, "along c": 43}, "hole_density_of_states_mass_mₑ": 6.3, "effective_density_of_valence_states_at_300_K_per_cm3": 4e+20, "valence_top_at": "zone-boundary point k = (0.5, 0.5, 0)", "distance_to_the_next_valence_band_of_its_spin_eV": 0.29, "distance_to_the_valence_top_of_the_other_spin_eV": 0.24}, "structure": {"cell": {"a": 7.874, "b": 11.616, "c": 7.438, "beta": 93.09}, "sites": [["Cs", "2a", 0, 0, 0], ["Ti", "2b", 0, 0.3382, 0.5], ["Sn", "2b", 0, 0.6926, 0.5], ["Br", "4c", 0.1456, 0.5048, 0.6923], ["Br", "4c", 0.1854, 0.1917, 0.6979], ["Br", "4c", 0.2246, 0.3291, 0.265]], "relaxed_in": "r²SCAN+U+rVV10 (U = 1.4 eV on Ti)", "starting_structure": "a calculated one from the Alexandria database"}, "ground_state": {"method": "r²SCAN+U+rVV10", "program": "dft", "energy_above_hull_meV_per_atom": 66, "magnetic_order": "ferromagnetic", "kind_of_order_is_decided_in_this_method": false}, "notes_on_the_results": {"notes": ["The conduction band comes within 0.02 eV of its bottom at the zone-boundary point k = (0.5, 0.5, 0) too.", "Electrons, whose edge lies at a point near k = (0.51, 0, −0.09): 4.47 mₑ at 2° from a, 18.1 at 2° from the normal to the ab plane and 200 along b, with a harmonic mean of 10.6. Their band comes within 0.02 eV of that edge at the zone-boundary point k = (0.5, 0.5, 0), where the gap counts as direct. Their density-of-states mass, that of one band with both spins which would hold as many carriers as all their valleys do, is 7.48 mₑ. At the edge's own wavevector, the next band of its spin lies 0.22 eV higher. Among the states within 0.1 eV of the edge, that vertical distance falls to about 0.04 eV. The other spin's edge lies about 0.68 eV higher.", "The remaining notes are on the crystal's structure and ground state.", "The crystal's relaxation moved far from the starting structure.", "The crystal's relaxation began in space group P312 with 9 atoms in the primitive cell, and didn't keep that symmetry.", "The magnetic order is undecided, since the lowest states are too close to rank with confidence. The spins lie 7.0 Å or more apart and hardly couple, so they would be paramagnetic at all but the lowest temperatures."], "on_the_method": {"known_error": "We have no test on magnets or on bands as narrow as its electrons' and holes', whose masses depend strongly on the functional and the U, and whose real carriers often hop as small polarons."}}, "run_times": {"this_property": ["r²SCAN+U+rVV10 single point with band energies, 6 runs (9 atoms, 128 k-points, spin-polarised): from 18 s (bands at 1 k-point) to 89 s (bands at 320 k-points) on 16 vCPUs (Intel Xeon), summing to 5.2 min.", "BoltzTraP2, band interpolation and Boltzmann transport (9 atoms, 5 bands, 402 irreducible k-points): 5 s on 4 vCPUs (Intel Xeon).", "Together these used 84 vCPU-minutes."]}}